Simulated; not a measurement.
{"formula": "C12H28Cl2CuN4O10", "space_group": "P-1", "property": "electric field gradients and quadrupole couplings", "method": {"name": "r²SCAN+rVV10", "program": "dft", "known_error": "In our tests on 74 crystals, none a known magnet or with a U, 83 quadrupole couplings lay typically 10% from the measured ones, but small ones can be far off, and in four salts with nearly degenerate d orbitals Fe's Mössbauer splittings were mostly 1.6 to 3 times too large."}, "notes": ["The gradients are for atoms at rest. Vzz is the tensor's principal value of largest size. A coupling is the size of eQVzz/h, for the isotope's tabulated quadrupole moment Q (Stone, IAEA, INDC(NDS)-0833, 2021). A site's number counts its element's sites in the structure's order.", "The gradients are those of the magnetic state, whose order, uneven filling of the orbitals or slight distortion can give a site a gradient or an asymmetry that the structure's symmetry forbids. Where it makes a site's atoms differ, the largest is given. An NQR line leaves out the hyperfine field of that order, which would split it.", "Our tests had no ²H, and no ¹⁴N in a molecule. Where water or a CH₃, NH₃ or NH₄ group turns, a measured coupling is an average, and can be far smaller.", "The remaining notes are on the crystal's structure and ground state.", "Without a U, the gap in r²SCAN+rVV10 of a compound with moments on an open d shell can be several times too narrow.", "r²SCAN+rVV10 can choose the wrong magnetic order, or give one to a crystal that really has none."], "caution": "Some of these results are doubtful; see the notes after them.", "values": {"sites": {"N1": {"Vzz_1e21_V_per_m2": -4.84, "asymmetry": 0.43, "isotope": "14N", "quadrupole_coupling_size_MHz": 2.39, "highest_NQR_line_MHz": 2.06}, "N2": {"Vzz_1e21_V_per_m2": -5.0, "asymmetry": 0.29, "isotope": "14N", "quadrupole_coupling_size_MHz": 2.47, "highest_NQR_line_MHz": 2.03}, "H1": {"Vzz_1e21_V_per_m2": 2.67, "asymmetry": 0.01, "isotope": "2H", "quadrupole_coupling_size_MHz": 0.185, "highest_NQR_line_MHz": 0.139}, "H2": {"Vzz_1e21_V_per_m2": 2.71, "asymmetry": 0.03, "isotope": "2H", "quadrupole_coupling_size_MHz": 0.188, "highest_NQR_line_MHz": 0.142}, "H3": {"Vzz_1e21_V_per_m2": 3.19, "asymmetry": 0.09, "isotope": "2H", "quadrupole_coupling_size_MHz": 0.221, "highest_NQR_line_MHz": 0.171}, "H4": {"Vzz_1e21_V_per_m2": 3.19, "asymmetry": 0.08, "isotope": "2H", "quadrupole_coupling_size_MHz": 0.221, "highest_NQR_line_MHz": 0.17}, "H5": {"Vzz_1e21_V_per_m2": 2.69, "asymmetry": 0.03, "isotope": "2H", "quadrupole_coupling_size_MHz": 0.186, "highest_NQR_line_MHz": 0.141}, "H6": {"Vzz_1e21_V_per_m2": 2.54, "asymmetry": 0.06, "isotope": "2H", "quadrupole_coupling_size_MHz": 0.176, "highest_NQR_line_MHz": 0.135}, "H7": {"Vzz_1e21_V_per_m2": 2.65, "asymmetry": 0.05, "isotope": "2H", "quadrupole_coupling_size_MHz": 0.183, "highest_NQR_line_MHz": 0.139}, "H8": {"Vzz_1e21_V_per_m2": 2.75, "asymmetry": 0.02, "isotope": "2H", "quadrupole_coupling_size_MHz": 0.19, "highest_NQR_line_MHz": 0.143}, "H9": {"Vzz_1e21_V_per_m2": 3.36, "asymmetry": 0.07, "isotope": "2H", "quadrupole_coupling_size_MHz": 0.232, "highest_NQR_line_MHz": 0.179}, "H10": {"Vzz_1e21_V_per_m2": 4.03, "asymmetry": 0.14, "isotope": "2H", "quadrupole_coupling_size_MHz": 0.279, "highest_NQR_line_MHz": 0.219}, "H11": {"Vzz_1e21_V_per_m2": 3.24, "asymmetry": 0.08, "isotope": "2H", "quadrupole_coupling_size_MHz": 0.224, "highest_NQR_line_MHz": 0.173}, "H12": {"Vzz_1e21_V_per_m2": 2.79, "asymmetry": 0.03, "isotope": "2H", "quadrupole_coupling_size_MHz": 0.193, "highest_NQR_line_MHz": 0.146}, "H13": {"Vzz_1e21_V_per_m2": 2.68, "asymmetry": 0.07, "isotope": "2H", "quadrupole_coupling_size_MHz": 0.186, "highest_NQR_line_MHz": 0.142}, "H14": {"Vzz_1e21_V_per_m2": 2.71, "asymmetry": 0.01, "isotope": "2H", "quadrupole_coupling_size_MHz": 0.187, "highest_NQR_line_MHz": 0.141}, "Cu": {"Vzz_1e21_V_per_m2": -0.56, "asymmetry": 0.91, "Vzz_axis": "at 68° to its shortest bond (to N)", "isotope": "63Cu", "quadrupole_coupling_size_MHz": 3.0, "highest_NQR_line_MHz": 1.7}, "C1": {"Vzz_1e21_V_per_m2": -0.63, "asymmetry": 0.39}, "C2": {"Vzz_1e21_V_per_m2": 3.47, "asymmetry": 0.05}, "C3": {"Vzz_1e21_V_per_m2": -0.56, "asymmetry": 0.7}, "C4": {"Vzz_1e21_V_per_m2": 2.98, "asymmetry": 0.14}, "C5": {"Vzz_1e21_V_per_m2": 3.01, "asymmetry": 0.21}, "C6": {"Vzz_1e21_V_per_m2": -0.67, "asymmetry": 0.82}, "O1": {"Vzz_1e21_V_per_m2": -17.0, "asymmetry": 0.88, "isotope": "17O", "quadrupole_coupling_size_MHz": 10.5, "highest_NQR_line_MHz": 2.84}, "O2": {"Vzz_1e21_V_per_m2": 19.5, "asymmetry": 0.02, "isotope": "17O", "quadrupole_coupling_size_MHz": 12.1, "highest_NQR_line_MHz": 3.63}, "O3": {"Vzz_1e21_V_per_m2": 19.7, "asymmetry": 0.04, "isotope": "17O", "quadrupole_coupling_size_MHz": 12.2, "highest_NQR_line_MHz": 3.66}, "O4": {"Vzz_1e21_V_per_m2": 19.4, "asymmetry": 0.05, "isotope": "17O", "quadrupole_coupling_size_MHz": 12.0, "highest_NQR_line_MHz": 3.6}, "O5": {"Vzz_1e21_V_per_m2": 19.4, "asymmetry": 0.04, "isotope": "17O", "quadrupole_coupling_size_MHz": 12.0, "highest_NQR_line_MHz": 3.61}, "Cl": {"Vzz_1e21_V_per_m2": 0.52, "asymmetry": 0.41, "isotope": "35Cl", "quadrupole_coupling_size_MHz": 1.02, "highest_NQR_line_MHz": 0.526}}}, "structure": {"cell": {"a": 6.894, "b": 8, "c": 9.438, "alpha": 105.42, "beta": 107.68, "gamma": 99.82}, "sites": [["N", "2i", 0.0562, 0.957, 0.2095], ["N", "2i", 0.2436, 0.2257, 0.1012], ["H", "2i", 0.018, 0.3026, 0.4924], ["H", "2i", 0.0613, 0.4898, 0.1765], ["H", "2i", 0.0783, 0.126, 0.7964], ["H", "2i", 0.1659, 0.885, 0.2188], ["H", "2i", 0.1539, 0.535, 0.3827], ["H", "2i", 0.1641, 0.8103, 0.867], ["H", "2i", 0.1763, 0.0532, 0.4577], ["H", "2i", 0.1827, 0.8966, 0.6378], ["H", "2i", 0.2349, 0.3039, 0.0312], ["H", "2i", 0.2773, 0.5508, 0.7921], ["H", "2i", 0.3764, 0.1833, 0.1043], ["H", "2i", 0.3924, 0.3411, 0.4984], ["H", "2i", 0.4249, 0.4556, 0.2954], ["H", "2i", 0.4532, 0.1783, 0.3658], ["Cu", "1a", 0, 0, 0], ["C", "2i", 0.0406, 0.7998, 0.6253], ["C", "2i", 0.096, 0.7077, 0.7475], ["C", "2i", 0.1001, 0.4277, 0.268], ["C", "2i", 0.1334, 0.1094, 0.3623], ["C", "2i", 0.2836, 0.3464, 0.2632], ["C", "2i", 0.33, 0.2443, 0.3786], ["O", "2i", 0.254, 0.6224, 0.7234], ["O", "2i", 0.3238, 0.5966, 0.0481], ["O", "2i", 0.3159, 0.286, 0.7799], ["O", "2i", 0.4181, 0.8078, 0.3039], ["O", "2i", 0.503, 0.9011, 0.1068], ["Cl", "2i", 0.4813, 0.755, 0.1693]], "relaxed_in": "r²SCAN+rVV10", "starting_structure": "a measured one from the Crystallography Open Database"}, "ground_state": {"method": "r²SCAN+rVV10", "program": "dft", "energy_above_hull_meV_per_atom": 443, "magnetic_order": "ferromagnetic", "kind_of_order_is_decided_in_this_method": false}, "notes_on_the_results": {"notes": ["By Löwdin's projections, Cu's d orbitals hold 9.40 electrons, and dxy + dx²−y² − (dxz + dyz)/2 − dz² is −0.39, with z along the axis of Vzz. These counts move charge from anions to cations, so they compare only between sites with like neighbours, and to about 0.03 electron. A positive imbalance makes Vzz more positive, but uneven p orbitals, which aren't counted, often outweigh it.", "Where the asymmetry is near 1, Vzz's sign and axis say little.", "The remaining notes are on the crystal's structure and ground state.", "The magnetic order is undecided, since the lowest states are too close to rank with confidence."]}, "run_times": {"this_property": ["r²SCAN+rVV10 single point with electric field gradients (57 atoms, 96 k-points, spin-polarised): 80 s on 16 vCPUs (AMD EPYC).", "r²SCAN+rVV10 single point (57 atoms, 96 k-points, spin-polarised): 2.1 min on 16 vCPUs (AMD EPYC).", "Together these used 55 vCPU-minutes."]}}